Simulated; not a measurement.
{"formula": "W3TeO12", "space_group": "P1", "property": "refractive index and optical absorption", "method": {"name": "r²SCAN by independent particles, moved to HSE06's gap, without excitons, local fields, phonons or spin–orbit coupling", "program": "dft", "known_error": "In our tests on 54 crystals with direct gaps over 1.2 eV, it missed the refractive index measured below the gap by 3% on average, while Abbe numbers were about a quarter too high, and absorption near the edge was often only half the measured."}, "notes": ["If p, d or f levels of W and Te form a band edge, spin–orbit coupling mixes them, which can brighten a weak or forbidden transition, though not one that parity forbids.", "The onsets share the error of HSE06's gap. In our tests on 25 oxides of early transition metals to which it gave 2 to 4 eV, HSE06 missed the measured gap, mostly an edge of absorption, by 0.4 eV on average, and was usually too wide.", "Coordinates of k are in the reciprocal axes of the conventional cell.", "The remaining notes are on the crystal's structure and ground state.", "The gap in r²SCAN is typically 20 to 30% too narrow, by our tests."], "structure": {"cell": {"a": 5.147, "b": 5.312, "c": 7.391, "alpha": 87.63, "beta": 89.99, "gamma": 89.99}, "sites": [["W", "1a", 0, 0, 0], ["W", "1a", 0.0048, 0.0465, 0.4999], ["W", "1a", 0.4928, 0.5005, 0.0239], ["Te", "1a", 0.4984, 0.5456, 0.5237], ["O", "1a", 0.0888, 0.0458, 0.2665], ["O", "1a", 0.2, 0.3328, 0.9785], ["O", "1a", 0.207, 0.7552, 0.5687], ["O", "1a", 0.2891, 0.2526, 0.5677], ["O", "1a", 0.2993, 0.8332, 0.9754], ["O", "1a", 0.4083, 0.5448, 0.2713], ["O", "1a", 0.5927, 0.5396, 0.7735], ["O", "1a", 0.7047, 0.2388, 0.066], ["O", "1a", 0.7095, 0.8349, 0.4736], ["O", "1a", 0.7893, 0.3345, 0.4745], ["O", "1a", 0.7969, 0.7386, 0.0647], ["O", "1a", 0.9082, 0.0383, 0.768]], "relaxed_in": "r²SCAN", "starting_structure": "a calculated one from the Materials Project"}, "values": {"refractive_index_at_long_wavelengths": 2.25, "electronic_permittivity": 5.08, "refractive_index_at_589_nm": 2.35, "refractive_index_at_589_nm_by_polarisation": {"at 29° from b": 2.32, "at 34° from c": 2.35, "at 14° from a": 2.37}, "birefringence_at_long_wavelengths": 0.043, "birefringence_at_589_nm": 0.046, "abbe_number": 19, "onset_of_direct_absorption_at_1_per_μm_eV": 3.92, "onset_above_band_gap_eV": 0.6, "onset_of_direct_absorption_at_10_per_μm_eV": 4.47, "direct_absorption_at_589_nm_per_μm": 0, "efficiency_of_an_ideal_solar_cell_0.5_μm_thick_by_direct_absorption_percent": 0.1}, "ground_state": {"method": "r²SCAN", "program": "dft", "energy_above_hull_meV_per_atom": 15, "magnetic_order": "none"}, "notes_on_the_results": {"notes": ["Every transition is moved up by 0.98 eV, which makes the least direct gap 3.47 eV, as in HSE06. The band gap in HSE06 is 3.33 eV, and without phonons nothing is absorbed between the two. The calculated cell is nearly 2 copies of a smaller one, whose bands it folds together, so the least direct gap here may be an indirect gap of that smaller cell.", "The transition across r²SCAN's least direct gap, at the zone-boundary point k = (0.5, 0.5, 0) in this cell's folded zone, is forbidden or nearly so: its Kane energy 2|p|²/m is under 0.01 eV. The first transition at that point whose mean Kane energy is 1 eV or more lies 1.49 eV higher.", "Direct absorption that is under 1 per μm, but can still matter in a thick piece, begins at the least direct gap of 3.47 eV.", "The polarisations' onsets lie close together: their spread, from where one reaches 1 per μm to where all do, is 0.05 eV.", "Up to 10 eV, the mean ε₂, smoothed by 0.1 eV, has a peak of 11 at 5.5 eV."]}, "run_times": {"this_property": ["HSE06 single point with band energies (16 atoms, 54 k-points, bands at 6 k-points): 47 s on 16 vCPUs (AMD EPYC).", "r²SCAN single point with independent-particle optics, 2 runs (16 atoms, 90 k-points): 32 s (1 k-point for the optics, 38 empty bands) and 14 min (61 empty bands, k·p interpolation between the k-points) on 4 vCPUs (AMD EPYC).", "Together these used 72 vCPU-minutes."]}}